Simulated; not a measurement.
{"formula": "Sr2Ni5Ga4", "space_group": "Fmmm", "property": "orbital make-up of the electronic states", "method": {"name": "r²SCAN, with Löwdin's projections of the states", "program": "our DFT code", "known_error": "In our tests on 61 crystals, our DFT code and VASP agreed within 0.05 eV on a centre and 1 point on a share nine times in ten, but another choice of orbitals often changes a share by 10 to 60% of itself, and typically moves a centre by 0.1 eV, or by 0.3 for an early metal's d and 0.7 for a metal's p."}, "notes": ["Our DFT code projects the states on free atoms' orbitals, made orthogonal by Löwdin's method, and our own script averages over energy, so counts and shares are approximate.", "A shell's centre is the mean energy of the middle 80% of its filled states, over all its element's atoms, and its marks are the means around their 10% and 90% points. Its count includes its share of the bonds, so a formally empty shell has one too.", "Energies are from the Fermi level, and states are counted down to −12 eV, or −17 for Ga 4s and Ga 4p. A shell may have gaps between its marks, so its centre is a mean and needn't be a level. Weight in a distant band can pull a mark far out, and the centre too.", "Densities of states are of both spins, and are converged to about 5%, except beside narrow peaks and in dips. Those at the Fermi level are averaged over about 0.1 eV, so beside a steep edge they take in its tail.", "The rest of the states lies in shells that aren't named, such as most elements' outer s, or in no orbital, as between the atoms. Most metals' empty p shells aren't projected on, so their neighbours' counts and shares take in part of that weight.", "The empty d shell of Sr is projected on for the shares, and not for the counts.", "The d shell of Sr is wide enough to take in part of the neighbours' states, so its weight at the Fermi level can be too high."], "values": {"filled_shells": {"Ni 3d": {"electrons_per_atom": 8.9, "centre_eV": -1.83, "lower_mark_eV": -3.0, "upper_mark_eV": -1.0}, "Ga 4s": {"electrons_per_atom": 1.4, "centre_eV": -6.68, "lower_mark_eV": -8.7, "upper_mark_eV": -2.5}, "Ga 4p": {"electrons_per_atom": 2.5, "centre_eV": -2.91, "lower_mark_eV": -6.1, "upper_mark_eV": -0.6}}, "states_at_the_fermi_level_per_eV_per_atom": 0.52, "mean_states_per_eV_per_atom_in_ranges_from_the_fermi_level": {"−1.5 to 0 eV": 1.11, "−0.3 to 0 eV": 0.52, "0 to 0.3 eV": 0.44, "0 to 1.5 eV": 0.45}, "shares_at_the_fermi_level_percent": {"Ni 3d": 50, "Ga 4p": 29, "Sr 4d": 10, "Ga 4s": 4, "the rest": 7}, "states_at_the_fermi_level_per_eV_per_atom_of_its_element": {"Sr 4d": 0.29, "Ni 3d": 0.57, "Ga 4s": 0.05, "Ga 4p": 0.42}}, "structure": {"cell": {"a": 5.415, "b": 9.654, "c": 14.352}, "sites": [["Sr", "8i", 0, 0, 0.3642], ["Ni", "4a", 0, 0, 0], ["Ni", "8e", 0.25, 0.25, 0], ["Ni", "8f", 0.25, 0.25, 0.25], ["Ga", "16m", 0, 0.1653, 0.1267]], "relaxed_in": "r²SCAN", "starting_structure": "a calculated one from the Alexandria database"}, "ground_state": {"method": "r²SCAN", "program": "our DFT code", "energy_above_hull_meV_per_atom": 31, "magnetic_order": "none"}, "notes_on_the_results": {"notes": ["Within 1.5 eV of the Fermi level the density of states, per eV and atom and averaged over about 0.1 eV, is highest (3.06) at the lower end of that range. Within 1.5 eV of the Fermi level it is lowest (0.31) at −0.45 eV."]}, "run_times": {"this_property": ["Our DFT code, r²SCAN single point with density of states, 2 runs (11 atoms, 8×8×8 k-mesh, 15×15×15 k-mesh for the density of states): 50 to 51 s each on 16 vCPUs (AMD EPYC).", "Of these, the runs added for the analysis of the shells (methods run: r²SCAN) used 14 vCPU-minutes.", "Of these, the runs added for the analysis of the Fermi level (methods run: r²SCAN) used 13 vCPU-minutes.", "A calculation may also rest on runs that weren't added for it."]}}